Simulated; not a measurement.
{"material": "amorphous SiO₂/largely crystalline HfO₂ with an oxide layer of 75% Ba and 25% Po", "family": "dipole layers between amorphous silica and largely crystalline hafnia", "design": {"dopant": "Ba", "codopant": "Po", "share": 25}, "added_cations_1e14_per_cm2": {"Ba": 5.44, "Po": 1.81}, "method": "Learned potentials made this structure. NEP89 quenched the two films, and PET-MAD relaxed them, and then, with every mass set to 25 u, melted the middle of the stack at 5000 K, held it at 3200 K for 4.5 ps, cooled it to 1400 K in 9 ps and then to 100 K, and relaxed it. r²SCAN at 500 eV (PAW, Γ point, dipole correction) then relaxed it for up to 12 steps, towards 0.12 eV/Å. Atoms tagged 0 stayed where the potentials put them, and those tagged 2 moved as one body. The undoped stacks' and crystalline oxides' values were calculated beforehand in the DFT code, with the same PAW files. A threshold shift is the vacuum step of a blank, which is the same stack with a layer of HfO₂, less this stack's.", "check_against_measurements": "This method missed its check: for six elements, differences between mean shifts were 0.32 V off, where 0.25 was allowed and predicting no change gives 0.44. That supports a large change's direction, and not its size. The other quantities are unchecked. No measured shift was compared for Ba. No measured shift was compared for Po.", "limits": "There is no silicon channel, gate metal or fixed charge, and the layer was put at the interface by hand. The potentials have no explicit long-range electrostatics. PET-MAD's energies favour large dipoles more than r²SCAN's do, so it probably exaggerates differences between layers. The slab's free faces can set its gap. The melt's height is fixed by an assumed volume for each oxide, which the added thickness mostly repeats.", "note": "This is one small glass. Its step scatters from glass to glass by 0.6 to 1.2 V, depending on the layer, so only the mean of many is a prediction. A state's shares are as the DFT code divides it among the atoms, and another division would give other shares.", "zero_of_the_shifts": "The blank only adds HfO₂ to HfO₂, which should shift nothing, yet its vacuum step lies 0.26 ± 0.05 V from that of the stack with no layer, for an unknown cause. So the zero of these shifts is unsure by about that much, and those from the blank were mostly more negative than the measured ones.", "threshold_shift_of_all_cells_V": {"mean": -1.208, "standard_error": 0.083, "cells": 128, "mean_from_the_stack_with_no_layer": -0.944}, "r2SCAN": {"vacuum_step_hafnia_less_silica_eV": -0.208, "slab_gap_eV": 3.482, "highest_filled_state_shares": {"O": 0.94, "Si": 0.0, "Hf": 0.03, "Ba": 0.03, "Po": 0.0}, "lowest_empty_state_shares": {"O": 0.49, "Si": 0.04, "Hf": 0.0, "Ba": 0.02, "Po": 0.45}, "threshold_shift_V": -0.818, "largest_force_left_eV_per_angstrom": 0.062, "dopants": {"Ba": {"effective_coordination_number": 5.21, "oxygen_bond_angstrom": 2.655, "share_of_its_oxygens_on_Si": 0.32, "share_of_its_oxygens_on_Hf": 0.59}, "Po": {"effective_coordination_number": 3.28, "oxygen_bond_angstrom": 2.028, "share_of_its_oxygens_on_Si": 0.43, "share_of_its_oxygens_on_Hf": 0.29}}, "Si_O_Si_bridges": 45, "oxygens_on_one_Si": 6, "O_O_bonds": 0}, "structure_from_the_learned_potentials": {"cell_angstrom": [10.5, 10.5, 30.0], "elements": "O Si O Si O O O O O O Si O Si O O O O Si O Si O O O Si O O Si O O O O Si Si Si O O Si O Si O O O O O O O Si Si Si O Si O Si Si O Si O O O O Si O Si Si O O O O O O Si O O Hf O O O O O O O Hf O O Hf O O Hf Hf Hf Hf O O O O O Hf O O O O O Hf O Hf Hf Hf O Hf O Hf Hf O O O Hf O Hf Hf O O O O Hf O O O O O O Hf O O Hf O O Hf O O Hf Hf O O O O Ba Ba Ba O O Ba O O O O Ba Po O O Ba Po O", "tags": "100011000101101101011011100110011111000111001110001001111000010000000100112112122211122211122211212112212121122112112112212212222112221121122211111111111111111111", "positions_angstrom": [[1.369, 2.629, 10.815], [8.499, 0.38, 6.655], [6.005, 5.307, 8.247], [9.253, 5.872, 7.19], [7.575, 0.791, 12.837], [7.238, 3.656, 9.656], [2.183, 1.842, 8.436], [8.112, 10.235, 8.098], [0.698, 2.908, 6.516], [6.176, 9.011, 9.636], [9.8, 2.844, 7.363], [9.252, 5.17, 10.574], [0.974, 1.692, 9.548], [5.594, 0.103, 7.629], [2.847, 1.629, 12.912], [1.176, 3.32, 16.879], [1.512, 9.627, 8.105], [6.46, 8.113, 10.978], [10.091, 1.973, 8.699], [9.247, 6.727, 10.084], [4.781, 4.18, 10.404], [7.318, 10.379, 5.643], [6.925, 0.9, 10.095], [5.437, 4.039, 11.928], [9.224, 9.709, 11.712], [7.854, 5.862, 6.358], [1.434, 7.113, 6.341], [1.185, 9.088, 12.164], [2.632, 8.278, 10.084], [1.994, 0.681, 6.075], [9.397, 4.352, 7.729], [1.605, 7.813, 11.275], [0.227, 10.302, 11.712], [1.385, 2.316, 12.448], [2.576, 6.926, 12.255], [5.145, 7.309, 11.574], [5.011, 2.874, 6.44], [5.503, 6.865, 6.14], [4.252, 7.87, 6.148], [7.862, 7.316, 10.718], [4.286, 6.908, 14.284], [0.685, 0.246, 10.226], [9.069, 6.907, 8.454], [4.816, 9.271, 5.432], [0.205, 7.24, 10.637], [4.609, 4.28, 13.225], [7.334, 1.656, 11.481], [2.5, 8.381, 8.496], [2.096, 2.129, 6.831], [8.59, 2.023, 6.633], [4.043, 7.541, 12.828], [5.71, 4.23, 5.859], [5.738, 3.947, 9.124], [8.073, 4.166, 10.937], [8.568, 2.721, 11.508], [8.097, 9.724, 12.889], [1.118, 3.568, 13.34], [1.685, 7.072, 7.96], [0.053, 6.23, 6.222], [9.991, 10.393, 6.349], [1.025, 9.971, 6.574], [5.943, 2.441, 11.917], [6.66, 10.376, 8.811], [6.28, 5.552, 6.646], [3.852, 8.416, 7.615], [5.303, 1.534, 5.558], [3.381, 3.003, 6.406], [5.571, 2.79, 7.985], [1.128, 8.597, 5.746], [0.34, 1.067, 12.696], [5.718, 0.02, 6.006], [2.946, 6.941, 5.655], [6.644, 2.685, 18.791], [10.15, 1.927, 17.043], [6.412, 9.262, 22.748], [5.746, 7.599, 18.529], [4.695, 5.269, 20.842], [6.41, 4.015, 22.749], [9.543, 5.636, 18.778], [8.163, 3.689, 24.56], [8.162, 8.94, 24.561], [4.66, 5.129, 23.043], [6.454, 5.194, 18.865], [1.116, 0.227, 20.949], [10.129, 1.663, 20.419], [9.911, 9.263, 22.745], [1.169, 1.247, 24.508], [8.161, 10.378, 23.035], [3.073, 6.499, 20.379], [6.468, 1.349, 20.36], [6.291, 6.647, 20.361], [9.914, 1.288, 22.554], [4.663, 1.247, 24.507], [2.908, 4.016, 22.75], [0.986, 6.119, 16.921], [0.792, 0.564, 16.294], [4.662, 10.377, 23.036], [9.859, 3.175, 18.748], [1.159, 3.687, 24.568], [9.742, 0.615, 18.722], [3.777, 9.133, 13.098], [6.411, 6.539, 22.558], [2.911, 7.793, 24.14], [6.631, 6.477, 15.939], [2.91, 2.54, 24.135], [4.832, 3.952, 18.829], [9.912, 2.542, 24.136], [3.17, 0.212, 18.726], [0.983, 4.732, 18.286], [1.157, 8.94, 24.562], [1.161, 5.128, 23.042], [9.74, 6.734, 20.452], [6.488, 10.314, 18.974], [2.914, 1.293, 22.548], [8.197, 0.155, 20.926], [2.837, 1.279, 20.41], [4.657, 3.687, 24.564], [8.506, 9.436, 19.259], [4.596, 9.24, 19.218], [9.914, 4.012, 22.749], [8.154, 1.25, 24.505], [1.12, 5.801, 20.682], [1.167, 6.5, 24.512], [1.16, 10.379, 23.035], [4.722, 7.866, 20.796], [2.916, 6.543, 22.555], [2.91, 9.267, 22.753], [9.911, 6.539, 22.558], [8.163, 6.499, 24.513], [2.993, 5.035, 18.869], [8.125, 4.035, 19.35], [6.409, 1.29, 22.549], [4.662, 8.937, 24.561], [6.412, 7.791, 24.14], [7.906, 7.839, 20.369], [8.096, 5.353, 20.94], [9.912, 7.795, 24.137], [8.259, 2.634, 20.757], [4.698, 0.062, 20.9], [6.409, 2.542, 24.133], [8.163, 5.129, 23.04], [4.661, 6.496, 24.517], [4.513, 2.487, 20.15], [6.74, 9.059, 12.264], [1.417, 2.641, 20.072], [2.447, 4.948, 14.77], [3.138, 1.363, 16.265], [6.46, 3.738, 15.183], [8.45, 9.154, 14.31], [5.076, 0.952, 14.5], [1.144, 8.994, 17.678], [8.477, 2.27, 16.122], [4.666, 9.147, 16.803], [6.938, 4.778, 11.964], [4.552, 3.576, 16.916], [7.073, 0.03, 16.12], [4.524, 0.488, 12.668], [10.269, 8.444, 19.706], [8.628, 8.926, 17.373], [9.055, 7.076, 15.935], [4.876, 7.126, 16.627], [2.963, 7.927, 19.026]]}, "structure_after_r2SCAN": {"cell_angstrom": [10.5, 10.5, 30.0], "elements": "O Si O Si O O O O O O Si O Si O O O O Si O Si O O O Si O O Si O O O O Si Si Si O O Si O Si O O O O O O O Si Si Si O Si O Si Si O Si O O O O Si O Si Si O O O O O O Si O O Hf O O O O O O O Hf O O Hf O O Hf Hf Hf Hf O O O O O Hf O O O O O Hf O Hf Hf Hf O Hf O Hf Hf O O O Hf O Hf Hf O O O O Hf O O O O O O Hf O O Hf O O Hf O O Hf Hf O O O O Ba Ba Ba O O Ba O O O O Ba Po O O Ba Po O", "tags": "100011000101101101011011100110011111000111001110001001111000010000000100112112122211122211122211212112212121122112112112212212222112221121122211111111111111111111", "positions_angstrom": [[1.288, 2.69, 10.796], [8.499, 0.38, 6.655], [6.005, 5.307, 8.247], [9.253, 5.872, 7.19], [7.606, 0.754, 12.766], [7.247, 3.672, 9.623], [2.183, 1.842, 8.436], [8.112, 10.235, 8.098], [0.698, 2.908, 6.516], [6.185, 8.977, 9.55], [9.8, 2.844, 7.363], [9.272, 5.161, 10.562], [0.976, 1.72, 9.546], [5.594, 0.103, 7.629], [2.682, 1.683, 12.894], [1.251, 3.501, 16.565], [1.512, 9.627, 8.105], [6.436, 8.078, 10.89], [10.091, 1.973, 8.699], [9.238, 6.717, 10.074], [4.779, 4.168, 10.392], [7.318, 10.379, 5.643], [6.864, 0.904, 10.078], [5.455, 4.036, 11.903], [9.173, 9.737, 11.444], [7.854, 5.862, 6.358], [1.434, 7.113, 6.341], [1.08, 9.082, 12.17], [2.599, 8.332, 10.082], [1.994, 0.681, 6.075], [9.397, 4.352, 7.729], [1.562, 7.842, 11.254], [0.176, 10.313, 11.639], [1.215, 2.365, 12.432], [2.538, 6.922, 12.179], [5.127, 7.256, 11.434], [5.011, 2.874, 6.44], [5.503, 6.865, 6.14], [4.252, 7.87, 6.148], [7.837, 7.268, 10.687], [4.283, 7.033, 14.129], [0.794, 0.257, 10.213], [9.069, 6.907, 8.454], [4.816, 9.271, 5.432], [0.181, 7.252, 10.609], [4.602, 4.292, 13.171], [7.334, 1.651, 11.457], [2.5, 8.381, 8.496], [2.096, 2.129, 6.831], [8.59, 2.023, 6.633], [4.022, 7.583, 12.66], [5.71, 4.23, 5.859], [5.738, 3.947, 9.124], [8.09, 4.153, 10.907], [8.58, 2.698, 11.434], [8.102, 9.688, 12.682], [0.903, 3.618, 13.303], [1.685, 7.072, 7.96], [0.053, 6.23, 6.222], [9.991, 10.393, 6.349], [1.025, 9.971, 6.574], [5.954, 2.441, 11.883], [6.66, 10.376, 8.811], [6.28, 5.552, 6.646], [3.852, 8.416, 7.615], [5.303, 1.534, 5.558], [3.381, 3.003, 6.406], [5.571, 2.79, 7.985], [1.128, 8.597, 5.746], [0.19, 1.085, 12.609], [5.718, 0.02, 6.006], [2.946, 6.941, 5.655], [6.659, 2.936, 18.347], [10.208, 2.122, 16.638], [6.448, 9.518, 22.301], [5.936, 7.916, 18.134], [4.746, 5.524, 20.393], [6.445, 4.271, 22.302], [9.551, 5.854, 18.341], [8.198, 3.945, 24.113], [8.197, 9.196, 24.114], [4.695, 5.385, 22.596], [6.474, 5.451, 18.414], [1.146, 0.483, 20.501], [10.15, 1.903, 19.99], [9.946, 9.519, 22.297], [1.204, 1.503, 24.06], [8.196, 10.634, 22.587], [3.115, 6.742, 19.943], [6.504, 1.593, 19.918], [6.353, 6.911, 19.937], [9.949, 1.544, 22.106], [4.698, 1.503, 24.06], [2.944, 4.272, 22.303], [1.086, 6.289, 16.603], [0.84, 0.776, 15.856], [4.698, 10.633, 22.588], [9.878, 3.391, 18.357], [1.195, 3.943, 24.121], [9.8, 0.835, 18.294], [3.747, 9.183, 12.74], [6.447, 6.795, 22.111], [2.946, 8.049, 23.692], [6.677, 6.684, 15.573], [2.946, 2.796, 23.688], [4.85, 4.204, 18.466], [9.947, 2.798, 23.688], [3.196, 0.424, 18.305], [1.017, 4.903, 17.985], [1.192, 9.196, 24.115], [1.196, 5.383, 22.595], [9.774, 6.971, 20.012], [6.542, 10.577, 18.53], [2.949, 1.549, 22.1], [8.26, 0.414, 20.474], [2.865, 1.515, 19.978], [4.692, 3.943, 24.116], [8.573, 9.661, 18.834], [4.655, 9.487, 18.789], [9.95, 4.268, 22.302], [8.19, 1.506, 24.058], [1.147, 6.02, 20.217], [1.203, 6.755, 24.064], [1.195, 10.635, 22.587], [4.757, 8.112, 20.361], [2.951, 6.799, 22.108], [2.945, 9.523, 22.306], [9.946, 6.795, 22.111], [8.198, 6.755, 24.066], [3.031, 5.252, 18.493], [8.143, 4.268, 18.927], [6.445, 1.545, 22.102], [4.698, 9.192, 24.114], [6.448, 8.047, 23.692], [7.98, 8.094, 19.988], [8.124, 5.599, 20.494], [9.947, 8.051, 23.69], [8.262, 2.882, 20.33], [4.737, 0.306, 20.451], [6.445, 2.798, 23.686], [8.198, 5.385, 22.593], [4.697, 6.752, 24.07], [4.55, 2.721, 19.75], [6.698, 9.069, 12.133], [1.465, 2.898, 19.614], [2.436, 5.046, 14.616], [3.192, 1.577, 15.921], [6.553, 4.036, 15.075], [8.571, 9.09, 14.041], [5.029, 0.909, 14.157], [1.222, 9.174, 17.201], [8.519, 2.461, 15.748], [4.704, 9.335, 16.408], [6.961, 4.762, 11.943], [4.522, 3.834, 16.556], [7.114, 0.166, 15.721], [4.323, 0.593, 12.399], [10.336, 8.655, 19.242], [8.687, 9.137, 16.964], [9.131, 7.129, 15.707], [4.965, 7.324, 16.347], [3.08, 8.106, 18.52]]}, "run_times": ["melt and quench of 2 cells with the learned potential PET-MAD, 64 runs (162 atoms): 1,970 to 12,846 s each on 4 vCPUs (AMD EPYC, Intel Xeon).", "r²SCAN relaxation, 128 runs (162 atoms): 371 to 2,532 s each on 16 vCPUs (AMD EPYC, Intel Xeon).", "HSE06 single point, 4 runs (162 atoms): 584 to 1,464 s each on 16 vCPUs (AMD EPYC, Intel Xeon)."]}